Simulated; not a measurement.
{"formula": "AgMnIO6", "space_group": "P312", "property": "orbital make-up of the electronic states", "method": {"name": "r²SCAN, with Löwdin's projections of the states", "program": "our DFT code", "known_error": "In our tests on 61 crystals, our DFT code and VASP agreed within 0.05 eV on a centre and 1 point on a share nine times in ten, but another choice of orbitals often changes a share by 10 to 60% of itself, and typically moves a centre by 0.1 eV, or by 0.3 for an early metal's d and 0.7 for a metal's p."}, "notes": ["Our DFT code projects the states on free atoms' orbitals, made orthogonal by Löwdin's method, and our own script averages over energy, so counts and shares are approximate.", "A shell's centre is the mean energy of the middle 80% of its filled states, over all its element's atoms, and its marks are the means around their 10% and 90% points. Its count includes its share of the bonds, so a formally empty shell has one too.", "What a shell has below the lowest energy that is counted, as in the 2s bands of N, O and F, is left out, so its count can be short.", "Energies are from the valence-band top, and states are counted down to −12 eV. A shell may have gaps between its marks, so its centre is a mean and needn't be a level. Weight in a distant band can pull a mark far out, and the centre too.", "The shares of the highest filled and the lowest empty state are means over any states that are degenerate with them. Those within 0.3 eV can differ, since a flatter band nearby can outweigh that state.", "The rest of the states lies in shells that aren't named, such as most elements' outer s, or in no orbital, as between the atoms. Most metals' empty p shells aren't projected on, so their neighbours' counts and shares take in part of that weight.", "These states are calculated without spin–orbit coupling, which would split I 5p.", "The remaining notes are on the crystal's structure and ground state.", "r²SCAN can choose the wrong magnetic order, or give one to a crystal that really has none."], "caution": "The crystal's structure or ground state is in some doubt; see the notes after the results.", "values": {"filled_shells": {"Ag 4d": {"electrons_per_atom": 9.8, "centre_eV": -1.32, "lower_mark_eV": -3.2, "upper_mark_eV": -0.4}, "Mn 3d": {"electrons_per_atom": 4.8, "centre_eV": -4.08, "lower_mark_eV": -6.6, "upper_mark_eV": -1.7}, "I 5p": {"electrons_per_atom": 1.5, "centre_eV": -7.68, "lower_mark_eV": -8.0, "upper_mark_eV": -5.1}, "O 2p": {"electrons_per_atom": 4.8, "centre_eV": -4.04, "lower_mark_eV": -7.1, "upper_mark_eV": -1.9}}, "shares_within_0.3_eV_of_the_valence_band_top_percent": {"Ag 4d": 65, "O 2p": 28, "Mn 3d": 4, "the rest": 3}, "shares_within_0.3_eV_of_the_conduction_band_bottom_percent": {"Mn 3d": 48, "O 2p": 29, "Ag 4d": 1, "I 5p": 1, "the rest": 22}, "shares_of_the_highest_filled_state_percent": {"Ag 4d": 64, "O 2p": 34, "the rest": 2}, "shares_of_the_lowest_empty_state_percent": {"Mn 3d": 35, "O 2p": 31, "the rest": 34}}, "structure": {"cell": {"a": 5.036, "c": 5.172}, "sites": [["Ag", "1a", 0, 0, 0], ["Mn", "1d", "1/3", "2/3", 0.5], ["I", "1f", "2/3", "1/3", 0.5], ["O", "6l", 0.3751, 0.0012, 0.7036]], "relaxed_in": "r²SCAN", "starting_structure": "a calculated one, made by putting other elements into a structure from the Materials Project or the Crystallography Open Database and relaxing it with the learned potential PET-OMat"}, "ground_state": {"method": "r²SCAN", "program": "our DFT code", "energy_above_hull_meV_per_atom": 8, "magnetic_order": "antiferromagnetic", "kind_of_order_is_decided_in_this_method": false}, "notes_on_the_results": {"notes": ["The remaining notes are on the crystal's structure and ground state.", "The magnetic order is undecided, since the lowest states are too close to rank with confidence.", "The gap depends on the order: in r²SCAN and on the same k-points, another state, with a net moment of 3.0 μB per formula unit, has a gap that is 0.39 eV narrower.", "Without a U, the gap in r²SCAN of a compound with moments on an open d shell can be several times too narrow."]}, "run_times": {"this_property": ["Our DFT code, r²SCAN single point with density of states (18 atoms, 144 k-points, 847-point k-mesh for the density of states, spin-polarised): 1.9 min on 16 vCPUs (Intel Xeon)."]}}